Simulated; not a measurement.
{"formula": "PuPt2Si2", "space_group": "P4/nmm", "property": "electric field gradients and quadrupole couplings", "method": {"name": "r²SCAN", "program": "dft", "known_error": "These runs use the DFT code's usual PAW data, as the ground state did."}, "notes": ["The gradients are for atoms at rest. Vzz is the tensor's principal value of largest size. A site's number counts its element's sites in the structure's order.", "Spin–orbit coupling is left out, which can move the gradients at and beside Pu and Pt. In our tests it moved some heavy elements' by next to nothing, and Bi's in Bi₂Se₃ by over half.", "The gradients are those of the magnetic state, whose order, uneven filling of the orbitals or slight distortion can give a site a gradient or an asymmetry that the structure's symmetry forbids. Where it makes a site's atoms differ, the largest is given.", "The remaining notes are on the crystal's structure and ground state.", "A partly filled 5f shell has several states in r²SCAN, and a calculation can end in one that is up to 0.1 eV per atom above the lowest, with another gap and another ranking of the magnetic orders. In our tests, r²SCAN's volumes for metals with moments on plutonium ran from 6% too small to 10% too large.", "The ground state's moments on plutonium are the spins alone, without the orbital moments that spin–orbit coupling brings. The real moments on plutonium, and their order, may be quite different, and in many such metals they vanish.", "DFT can miss strong correlation in the 5f bands of plutonium, so the real states at the Fermi level may be quite different.", "r²SCAN can give a metal moments that are too large, or that the real one lacks, and can choose the wrong order."], "caution": "Some of these results are doubtful; see the notes after them.", "values": {"sites": {"Pu": {"Vzz_1e21_V_per_m2": null}, "Pt1": {"Vzz_1e21_V_per_m2": -8.21, "asymmetry": 0.0, "Vzz_axis": "at 53° to its shortest bond (to Si)"}, "Pt2": {"Vzz_1e21_V_per_m2": 2.57, "asymmetry": 0.1, "Vzz_axis": "at 39° to its shortest bond (to Si)"}, "Si1": {"Vzz_1e21_V_per_m2": -2.44, "asymmetry": 0.0}, "Si2": {"Vzz_1e21_V_per_m2": -0.76, "asymmetry": 0.29}}}, "structure": {"origin_choice": 2, "cell": {"a": 4.227, "c": 9.79}, "sites": [["Pu", "2c", 0.25, 0.25, 0.2537], ["Pt", "2a", 0.75, 0.25, 0], ["Pt", "2c", 0.25, 0.25, 0.6212], ["Si", "2b", 0.75, 0.25, 0.5], ["Si", "2c", 0.25, 0.25, 0.8664]], "relaxed_in": "r²SCAN", "starting_structure": "a calculated one from the Materials Project"}, "ground_state": {"method": "r²SCAN", "program": "dft", "energy_above_hull_meV_per_atom": 0, "magnetic_order": "antiferromagnetic"}, "notes_on_the_results": {"notes": ["In 10²¹ V/m², Vzz comes out as −16.8 (asymmetry 0.17) at Pu. That isn't given as a value, since the f shell may be partly filled, and this calculation can't be relied on for which of its orbitals are filled.", "At Pt2, a coarser mesh of k-points changes the gradient by 11%.", "By Löwdin's projections in the DFT code, Pt1's d orbitals hold 8.95 electrons, and dxy + dx²−y² − (dxz + dyz)/2 − dz² is +0.01, with z along the axis of Vzz; Pt2's d orbitals hold 8.87 electrons, and dxy + dx²−y² − (dxz + dyz)/2 − dz² is −0.03, with z along the axis of Vzz. These counts move charge from anions to cations, so they compare only between sites with like neighbours, and to about 0.03 electron. A positive imbalance makes Vzz more positive, but uneven p orbitals, which aren't counted, often outweigh it.", "The gradient at Pt1 and Pt2 is what is left of large parts that cancel.", "At Si1 and Si2, a coarser mesh of k-points may change the gradient by up to a quarter, or by 0.04 × 10²¹ V/m² where it is small.", "We haven't compared a gradient at Pt1 and Pt2 with measurement, so the known error doesn't cover it.", "The remaining notes are on the crystal's structure and ground state.", "In its magnetic order, a distortion shifts atoms by up to 0.03 Å, which is averaged out in the structure that is given."]}, "run_times": {"this_property": ["r²SCAN single point with electric field gradients (20 atoms, 550 k-points, spin-polarised): 10 min on 16 vCPUs (Intel Xeon).", "r²SCAN single point with electric field gradients on a coarser k-mesh as a check (20 atoms, 252 k-points, spin-polarised): 3.1 min on 16 vCPUs (Intel Xeon).", "r²SCAN single point (20 atoms, 288 k-points, spin-polarised): 3.5 min on 16 vCPUs (AMD EPYC).", "Together these used 4.4 vCPU-hours."]}}